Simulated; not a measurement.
{"formula": "NbFeB4", "space_group": "P6/mmm", "property": "electric field gradients and quadrupole couplings", "method": {"name": "r²SCAN", "program": "dft", "known_error": "In our tests on 74 crystals, none a known magnet or with a U, 83 quadrupole couplings lay typically 10% from the measured ones, but small ones can be far off, and in four salts with nearly degenerate d orbitals Fe's Mössbauer splittings were mostly 1.6 to 3 times too large."}, "notes": ["The gradients are for atoms at rest. Vzz is the tensor's principal value of largest size. A coupling is the size of eQVzz/h, for the isotope's tabulated quadrupole moment Q (Stone, IAEA, INDC(NDS)-0833, 2021).", "The gradients are those of the magnetic state, whose order, uneven filling of the orbitals or slight distortion can give a site a gradient or an asymmetry that the structure's symmetry forbids. Where it makes a site's atoms differ, the largest is given. An NQR line leaves out the hyperfine field of that order, which would split it.", "The remaining notes are on the crystal's structure and ground state.", "r²SCAN puts the magnetic metals Cr, Fe and Co too low in energy beside many of their compounds, so one that has been made can seem unstable, most of all where that element is among its competing phases.", "r²SCAN can give a metal moments that are too large, or that the real one lacks, and can choose the wrong order."], "caution": "Some of these results are doubtful; see the notes after them.", "values": {"sites": {"Nb": {"Vzz_1e21_V_per_m2": 5.22, "asymmetry": 0.25, "isotope": "93Nb", "quadrupole_coupling_size_MHz": 40.4, "highest_NQR_line_MHz": 6.7}, "Fe": {"Vzz_1e21_V_per_m2": -5.95, "asymmetry": 0.75}, "B": {"Vzz_1e21_V_per_m2": 0.53, "asymmetry": 0.06, "Vzz_axis": "along c", "isotope": "11B", "quadrupole_coupling_size_MHz": 0.515, "highest_NQR_line_MHz": 0.258}}}, "structure": {"cell": {"a": 3.061, "c": 6.2}, "sites": [["Nb", "1a", 0, 0, 0], ["Fe", "1b", 0, 0, 0.5], ["B", "4h", "1/3", "2/3", 0.2684]], "relaxed_in": "r²SCAN", "starting_structure": "a calculated one from the Open Quantum Materials Database"}, "ground_state": {"method": "r²SCAN", "program": "dft", "energy_above_hull_meV_per_atom": 121, "magnetic_order": "antiferromagnetic"}, "notes_on_the_results": {"notes": ["Among the atoms of B, Vzz lies along 2 different directions.", "By Löwdin's projections, B's p orbital along the axis of Vzz holds 0.89 electrons, and the two across it 0.88 each on average. These counts move charge from anions to cations, so they compare only between sites with like neighbours, and to about 0.03 electron. In our tests an imbalance of under 0.2 electron followed the gradient poorly.", "At Nb and Fe, a coarser mesh of k-points may change the gradient by up to a quarter, or by 0.04 × 10²¹ V/m² where it is small.", "The remaining notes are on the crystal's structure and ground state.", "In its magnetic order, a distortion strains the crystal by up to 0.6%, which is averaged out in the structure that is given."]}, "run_times": {"this_property": ["r²SCAN single point with electric field gradients, 2 runs (12 atoms, spin-polarised): 22 s (1,024 k-points) and 30 s (1,875 k-points) on 16 vCPUs (Intel Xeon).", "r²SCAN single point (12 atoms, 1,024 k-points, spin-polarised): 37 s on 16 vCPUs (Intel Xeon).", "Together these used 24 vCPU-minutes."]}}